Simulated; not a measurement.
{"formula": "Nb6C2N", "space_group": "P-3m1", "property": "electric field gradients and quadrupole couplings", "method": {"name": "r²SCAN", "program": "dft", "known_error": "In our tests on 74 crystals, 83 quadrupole couplings of various elements lay typically 10% from the measured ones, and within 25% four times in five, though small ones can be far off."}, "notes": ["The gradients are for atoms at rest. Vzz is the tensor's principal value of largest size. A coupling is the size of eQVzz/h, for the isotope's tabulated quadrupole moment Q (Stone, IAEA, INDC(NDS)-0833, 2021). A site's number counts its element's sites in the structure's order."], "caution": "Some of these results are doubtful; see the notes after them.", "values": {"sites": {"Nb1": {"Vzz_1e21_V_per_m2": 4.39, "asymmetry": 0.59, "Vzz_axis": "at 80° to its shortest bond (to C)", "isotope": "93Nb", "quadrupole_coupling_size_MHz": 34.0, "highest_NQR_line_MHz": 5.5}, "Nb2": {"Vzz_1e21_V_per_m2": 7.13, "asymmetry": 0.76, "Vzz_axis": "at 74° to its shortest bond (to N)", "isotope": "93Nb", "quadrupole_coupling_size_MHz": 55.2, "highest_NQR_line_MHz": 8.75}, "Nb3": {"Vzz_1e21_V_per_m2": 6.25, "asymmetry": 0.78, "Vzz_axis": "at 89° to its shortest bond (to C)", "isotope": "93Nb", "quadrupole_coupling_size_MHz": 48.4, "highest_NQR_line_MHz": 7.65}, "C": {"Vzz_1e21_V_per_m2": 0.22, "asymmetry": 0.02}, "N1": {"Vzz_1e21_V_per_m2": 0.01}, "N2": {"Vzz_1e21_V_per_m2": 0.15, "asymmetry": 0.0, "isotope": "14N", "quadrupole_coupling_size_MHz": 0.073, "highest_NQR_line_MHz": 0.055}}}, "structure": {"cell": {"a": 9.357, "c": 4.932}, "sites": [["Nb", "6i", 0.112, 0.888, 0.2508], ["Nb", "6i", 0.2222, 0.7778, 0.7479], ["Nb", "6i", 0.4454, 0.5546, 0.2523], ["C", "6g", 0.3327, 0, 0], ["N", "1a", 0, 0, 0], ["N", "2d", "1/3", "2/3", 0.5026]], "relaxed_in": "r²SCAN", "starting_structure": "a calculated one from the Alexandria database"}, "ground_state": {"method": "r²SCAN", "program": "dft", "energy_above_hull_meV_per_atom": 5, "magnetic_order": "none"}, "notes_on_the_results": {"notes": ["By Löwdin's projections, Nb1's d orbitals hold 4.06 electrons, and dxy + dx²−y² − (dxz + dyz)/2 − dz² is +0.08, with z along the axis of Vzz; Nb2's d orbitals hold 4.11 electrons, and dxy + dx²−y² − (dxz + dyz)/2 − dz² is −0.13, with z along the axis of Vzz; Nb3's d orbitals hold 4.12 electrons, and dxy + dx²−y² − (dxz + dyz)/2 − dz² is −0.14, with z along the axis of Vzz. These counts move charge from anions to cations, so they compare only between sites with like neighbours, and to about 0.03 electron. A positive imbalance makes Vzz more positive, but uneven p orbitals, which aren't counted, often outweigh it.", "At C, N1 and N2, a coarser mesh of k-points may change the gradient by up to a quarter, or by 0.04 × 10²¹ V/m² where it is small.", "At N1 the asymmetry comes out as 0.00, and 14N's coupling and highest NQR line as 0.0037 and 0.0028 MHz. Only Vzz is given as a value, and it shows only that the gradient is near zero, since in a metal so small a one may be mostly the k-mesh's noise."]}, "run_times": {"this_property": ["r²SCAN single point with electric field gradients, 2 runs (27 atoms): 17 s (288 k-points) and 27 s (180 k-points) on 16 vCPUs (Intel Xeon).", "r²SCAN single point (27 atoms, 270 k-points): 15 s on 16 vCPUs (AMD EPYC).", "Together these used 16 vCPU-minutes."]}}